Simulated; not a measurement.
{"formula": "C10H23NOZn", "space_group": "P-1", "property": "Bader charges", "method": {"name": "r²SCAN+rVV10, with Bader's analysis of the density", "program": "our DFT code", "known_error": "In our tests on over 100 crystals, our DFT code's and VASP's mean charges of an element differed by 0.01 e in the median, and by about 0.3 e at most, in perchlorates, where our DFT code's match a calculation with all the electrons."}, "notes": ["Sites are numbered by element in the order of the structure's list, and are given only where an element's atoms differ by 0.05 e or more.", "A Bader charge is not an oxidation state: in a salt it's usually smaller, and in an alloy it also counts how the atoms share the space.", "Our own script averages the atoms' charges, and gives any maximum of the density on a bond between two like atoms of a non-metal or metalloid to those atoms.", "The remaining notes are on the crystal's structure and ground state.", "In a crystal of molecules, the gap in r²SCAN+rVV10 was typically 35 to 45% narrower than by G₀W₀ in our tests."], "caution": "The crystal's structure or ground state is in some doubt; see the notes after the results.", "structure": {"cell": {"a": 8.625, "b": 8.487, "c": 9.378, "alpha": 70.04, "beta": 76.15, "gamma": 62.57}, "sites": [["N", "2i", 0.253, 0.1399, 0.2236], ["H", "2i", 0.0185, 0.171, 0.3768], ["H", "2i", 0.0421, 0.3933, 0.1333], ["H", "2i", 0.0977, -0.0079, 0.286], ["H", "2i", 0.0999, 0.3394, 0.4388], ["H", "2i", 0.1036, 0.212, 0.0479], ["H", "2i", 0.1428, 0.4972, 0.2714], ["H", "2i", 0.1239, 0.881, 0.0259], ["H", "2i", 0.209, -0.0352, 0.4345], ["H", "2i", 0.1273, 0.112, 0.7798], ["H", "2i", 0.2376, 0.3297, 0.0065], ["H", "2i", 0.2714, 0.4031, 0.425], ["H", "2i", 0.2113, 0.7015, 0.9345], ["H", "2i", 0.2231, 0.9446, 0.6748], ["H", "2i", 0.2, 0.4195, 0.7089], ["H", "2i", 0.3172, 0.6832, 0.084], ["H", "2i", 0.3234, 0.092, 0.6603], ["H", "2i", 0.4024, 0.0963, 0.3869], ["H", "2i", 0.2758, 0.5319, 0.7837], ["H", "2i", 0.4219, 0.6099, 0.3447], ["H", "2i", 0.2659, 0.5929, 0.586], ["H", "2i", 0.4123, 0.377, 0.0803], ["H", "2i", 0.4938, 0.7118, 0.4317], ["H", "2i", 0.5094, 0.3446, 0.2372], ["Zn", "2i", 0.4575, 0.8958, 0.1557], ["C", "2i", 0.1374, 0.0641, 0.3373], ["C", "2i", 0.1529, 0.2781, 0.0963], ["C", "2i", 0.2037, 0.3721, 0.3608], ["C", "2i", 0.2453, 0.7783, 0.9855], ["C", "2i", 0.2514, 1.0136, 0.7382], ["C", "2i", 0.3365, 0.2131, 0.2931], ["C", "2i", 0.2977, 0.4755, 0.6881], ["C", "2i", 0.3555, 0.8746, 0.8728], ["C", "2i", 0.4737, 0.2731, 0.1815], ["C", "2i", 0.5149, 0.6713, 0.3266], ["O", "2i", 0.3903, 0.9709, 0.9484]], "relaxed_in": "r²SCAN+rVV10", "starting_structure": "a measured one from the Crystallography Open Database"}, "values": {"mean_charges_e": {"N": -1.08, "H": 0.0, "Zn": 1.07, "C": 0.12, "O": -1.23}, "charges_of_unlike_sites_e": {"H1": 0.01, "H2": 0.01, "H3": 0.03, "H4": 0.01, "H5": 0.04, "H6": 0.0, "H7": -0.01, "H8": 0.03, "H9": 0.0, "H10": 0.03, "H11": 0.03, "H12": -0.01, "H13": -0.01, "H14": -0.02, "H15": 0.01, "H16": 0.01, "H17": 0.0, "H18": -0.03, "H19": -0.03, "H20": -0.02, "H21": 0.0, "H22": -0.05, "H23": 0.01, "C1": 0.31, "C2": 0.31, "C3": -0.03, "C4": -0.03, "C5": -0.03, "C6": 0.33, "C7": 0.0, "C8": 0.63, "C9": 0.0, "C10": -0.3}, "mean_basin_volumes_Å3": {"N": 8.8, "H": 6.9, "Zn": 12.7, "C": 8.7, "O": 12.4}}, "ground_state": {"method": "r²SCAN+rVV10", "program": "our DFT code", "energy_above_hull_meV_per_atom": 102, "magnetic_order": "none"}, "notes_on_the_results": {"notes": ["The remaining notes are on the crystal's structure and ground state.", "The crystal's relaxation moved far from the starting structure.", "Its volume ends 7% smaller than in the measured structure from which it began. The calculation leaves out thermal and zero-point expansion."]}, "run_times": {"this_property": ["Our DFT code, r²SCAN+rVV10 single point with Bader charges (72 atoms, 80 k-points): 32 s on 16 vCPUs (AMD EPYC)."]}}